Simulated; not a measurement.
{"formula": "Ag4HfSe4", "space_group": "I-42m", "property": "Bader charges", "method": {"name": "r²SCAN+rVV10, with Bader's analysis of the density", "program": "our DFT code", "known_error": "In our tests on over 100 crystals, our DFT code's and VASP's mean charges of an element differed by 0.01 e in the median, and by about 0.3 e at most, in perchlorates, where our DFT code's match a calculation with all the electrons."}, "notes": ["Sites are numbered by element in the order of the structure's list, and are given only where an element's atoms differ by 0.05 e or more.", "A Bader charge is not an oxidation state: in a salt it's usually smaller, and in an alloy it also counts how the atoms share the space.", "Our own script averages the atoms' charges, and gives any maximum of the density on a bond between two like atoms of a non-metal or metalloid to those atoms.", "The values leave out spin–orbit coupling.", "The remaining notes are on the crystal's structure and ground state.", "r²SCAN+rVV10 puts Cu's and Ag's filled d levels too high, so such a compound's gap is typically 0.6 to 1.1 eV too narrow, and can close."], "values": {"mean_charges_e": {"Ag": 0.29, "Hf": 1.9, "Se": -0.77}, "charges_of_unlike_sites_e": {"Ag1": 0.23, "Ag2": 0.35}, "mean_basin_volumes_Å3": {"Ag": 23.3, "Hf": 14.7, "Se": 30.2}}, "structure": {"cell": {"a": 6.243, "c": 11.747}, "sites": [["Ag", "4c", 0, 0.5, 0], ["Ag", "4e", 0, 0, 0.2668], ["Hf", "2a", 0, 0, 0], ["Se", "8i", 0.2349, 0.2349, 0.125]], "relaxed_in": "r²SCAN+rVV10", "starting_structure": "a calculated one from the Alexandria database"}, "ground_state": {"method": "r²SCAN+rVV10", "program": "our DFT code", "energy_above_hull_meV_per_atom": 95, "magnetic_order": "none"}, "run_times": {"this_property": ["Our DFT code, r²SCAN+rVV10 single point with Bader charges (9 atoms, 200 k-points): 29 s on 4 vCPUs (AMD EPYC)."]}}